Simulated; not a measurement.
{"formula": "CaGaO(BO3)", "space_group": "Ccc2", "property": "phonon spectrum", "method": {"name": "harmonic phonons by finite displacements in r²SCAN", "program": "The DFT code for the forces and phonopy 4.13 for the interpolation, with our own scripts for the force constants and sums", "known_error": "In our tests of r²SCAN on insulators without moments, the highest optical frequency at Γ, without any longitudinal shift, was typically 1.3% from the measured one (91 crystals) and the entropy at 298 K 1.2% (62), with nine in ten within about 6 and 4%, but one soft polar mode was 30% too low."}, "notes": ["The force constants are from frozen waves at 6 distinct wavevectors, on a superlattice that is at least 11 Å across.", "The LO–TO splitting is from Born charges and ε∞ found by perturbation theory with r²SCAN.", "The optical frequencies at Γ are without the shift of the longitudinal modes.", "The sums over the modes are given whether or not the crystal survives to each temperature, and leave out anharmonicity and thermal expansion.", "An instability between the calculated wavevectors could be missed, as could a weak one to a uniform strain.", "The Debye temperature is that of a Debye spectrum with the same mean frequency, and can lie far from the usual one, which rests on the sound waves.", "The dispersion's lines are in the reciprocal axes of the conventional cell, and run from Γ up to the wave that doubles the primitive cell. A point with * is interpolated, which is least sure for the lowest branches, and can make a real mode imaginary. At ζ = 0 the longitudinal modes have their shift for that direction.", "Wavevectors q are in the reciprocal axes of the conventional cell. After ≡ comes the shortest equivalent one.", "The remaining notes are on the crystal's structure and ground state.", "The gap in r²SCAN is typically 20 to 30% too narrow, by our tests."], "values": {"has_imaginary_modes": false, "highest_frequency_cm-1": 1376, "optical_frequencies_at_gamma_cm-1": [72, 76, 95, 97, 106, 122, 127, 127, 128, 137, 142, 145, 158, 166, 176, 179, 184, 192, 198, 208, 210, 221, 225, 226, 230, 232, 246, 246, 248, 258, 260, 260, 263, 276, 282, 302, 316, 316, 329, 336, 343, 346, 357, 359, 376, 428, 438, 451, 464, 596, 602, 618, 631, 639, 645, 650, 655, 676, 677, 702, 703, 706, 706, 710, 710, 712, 722, 748, 749, 967, 969, 971, 973, 1234, 1236, 1268, 1279, 1296, 1318, 1320, 1364], "highest_longitudinal_frequency_at_gamma_cm-1": 1370, "frequencies_at_zone_boundary_cm-1": {"q = (1/2, 1/2, 0)": [40, 63, 71, 91, 94, 98, 104, 105, 115, 115, 121, 122, 130, 136, 148, 156, 159, 170, 174, 187, 190, 197, 199, 208, 214, 215, 222, 238, 240, 242, 249, 257, 258, 268, 271, 284, 289, 300, 304, 308, 316, 322, 328, 346, 350, 356, 364, 373, 433, 454, 461, 483, 610, 612, 616, 618, 641, 644, 653, 663, 676, 676, 702, 703, 704, 707, 709, 716, 718, 722, 748, 748, 966, 971, 972, 976, 1234, 1236, 1275, 1275, 1299, 1338, 1348, 1374], "q = (1, 0, 0) ≡ (0, 1, 0)": [41, 47, 59, 66, 99, 101, 101, 108, 117, 120, 123, 132, 138, 147, 148, 160, 163, 168, 174, 181, 184, 194, 208, 212, 214, 219, 229, 230, 240, 246, 250, 251, 258, 260, 263, 276, 282, 289, 299, 303, 319, 321, 338, 347, 355, 365, 367, 374, 434, 446, 469, 471, 595, 602, 621, 638, 644, 648, 654, 674, 677, 677, 702, 703, 704, 707, 710, 713, 724, 726, 748, 749, 968, 968, 969, 977, 1231, 1239, 1274, 1274, 1301, 1315, 1350, 1376], "q = (1/2, 1/2, 1/2)": [68, 78, 86, 92, 94, 102, 106, 118, 127, 130, 130, 135, 142, 142, 165, 171, 174, 175, 179, 191, 194, 197, 205, 212, 218, 228, 236, 245, 247, 258, 262, 263, 268, 269, 280, 286, 294, 297, 304, 304, 312, 314, 327, 334, 352, 353, 353, 358, 427, 432, 451, 454, 600, 600, 605, 608, 638, 640, 642, 644, 702, 703, 704, 706, 712, 714, 717, 718, 736, 739, 747, 752, 967, 967, 969, 970, 1262, 1269, 1272, 1277, 1310, 1324, 1344, 1360], "q = (0, 0, 1/2)": [69, 69, 91, 91, 97, 97, 109, 109, 124, 124, 133, 133, 147, 147, 172, 172, 172, 172, 189, 189, 205, 205, 209, 209, 221, 221, 232, 232, 244, 244, 255, 255, 273, 273, 282, 282, 285, 285, 318, 318, 320, 320, 329, 329, 353, 353, 360, 360, 426, 426, 451, 451, 600, 600, 604, 604, 639, 639, 643, 643, 702, 702, 705, 705, 711, 711, 718, 718, 739, 739, 748, 748, 966, 966, 970, 970, 1262, 1262, 1306, 1306, 1308, 1308, 1340, 1340], "q = (1, 0, 1/2) ≡ (0, 1, 1/2)": [70, 70, 93, 93, 95, 95, 106, 106, 121, 121, 139, 139, 144, 144, 172, 172, 177, 177, 184, 184, 202, 202, 216, 216, 231, 231, 232, 232, 242, 242, 245, 245, 266, 266, 288, 288, 295, 295, 303, 303, 316, 316, 334, 334, 354, 354, 355, 355, 433, 433, 451, 451, 600, 600, 608, 608, 640, 640, 643, 643, 703, 703, 706, 706, 716, 716, 716, 716, 737, 737, 746, 746, 966, 966, 970, 970, 1275, 1275, 1279, 1279, 1323, 1323, 1336, 1336]}, "dispersion_cm-1": {"(ζ, 0, 0)": {"ζ = 0": [0, 0, 0, 72, 76, 95, 97, 106, 122, 127, 127, 128, 137, 142, 145, 158, 166, 177, 179, 185, 192, 198, 208, 213, 221, 226, 230, 232, 241, 246, 246, 248, 258, 260, 263, 276, 282, 286, 304, 316, 316, 334, 336, 343, 346, 357, 363, 376, 438, 451, 464, 486, 596, 611, 618, 631, 639, 645, 650, 660, 676, 677, 703, 703, 706, 706, 710, 712, 717, 722, 748, 749, 969, 970, 971, 973, 1234, 1236, 1273, 1279, 1318, 1320, 1363, 1364], "ζ = 1/2*": [58, 61, 75, 83, 87, 95, 103, 108, 113, 117, 118, 122, 129, 137, 151, 157, 160, 168, 177, 179, 192, 196, 204, 207, 214, 218, 221, 236, 241, 241, 253, 254, 259, 270, 272, 280, 292, 293, 303, 307, 321, 321, 334, 346, 348, 356, 361, 373, 434, 446, 470, 482, 608, 613, 616, 619, 641, 644, 653, 663, 677, 677, 702, 703, 703, 707, 709, 715, 718, 722, 748, 748, 965, 971, 974, 974, 1234, 1236, 1275, 1275, 1299, 1336, 1352, 1373], "ζ = 1": [41, 47, 59, 66, 99, 101, 101, 108, 117, 120, 123, 132, 138, 147, 148, 160, 163, 168, 174, 181, 184, 194, 208, 212, 214, 219, 229, 230, 240, 246, 250, 251, 258, 260, 263, 276, 282, 289, 299, 303, 319, 321, 338, 347, 355, 365, 367, 374, 434, 446, 469, 471, 595, 602, 621, 638, 644, 648, 654, 674, 677, 677, 702, 703, 704, 707, 710, 713, 724, 726, 748, 749, 968, 968, 969, 977, 1231, 1239, 1274, 1274, 1301, 1315, 1350, 1376]}, "(0, ζ, 0)": {"ζ = 0": [0, 0, 0, 72, 76, 95, 97, 106, 122, 127, 127, 128, 137, 142, 145, 158, 166, 176, 179, 185, 194, 205, 208, 210, 221, 225, 230, 232, 237, 246, 248, 249, 258, 260, 260, 267, 276, 282, 302, 316, 316, 329, 336, 346, 356, 359, 376, 379, 428, 451, 458, 464, 596, 602, 618, 638, 645, 650, 655, 675, 677, 678, 702, 703, 706, 706, 710, 712, 722, 728, 748, 749, 967, 969, 973, 973, 1234, 1236, 1268, 1279, 1296, 1320, 1357, 1364], "ζ = 1/2*": [23, 38, 59, 67, 75, 98, 100, 111, 116, 123, 123, 128, 136, 146, 148, 157, 167, 173, 176, 183, 191, 199, 207, 211, 220, 226, 226, 229, 241, 245, 247, 249, 258, 259, 261, 270, 280, 286, 308, 309, 315, 319, 340, 347, 356, 362, 372, 376, 431, 449, 463, 468, 596, 602, 620, 638, 644, 649, 655, 674, 677, 678, 702, 703, 704, 707, 710, 712, 722, 727, 748, 749, 967, 969, 969, 976, 1232, 1238, 1270, 1278, 1298, 1318, 1352, 1371], "ζ = 1": [41, 47, 59, 66, 99, 101, 101, 108, 117, 120, 123, 132, 138, 147, 148, 160, 163, 168, 174, 181, 184, 194, 208, 212, 214, 219, 229, 230, 240, 246, 250, 251, 258, 260, 263, 276, 282, 289, 299, 303, 319, 321, 338, 347, 355, 365, 367, 374, 434, 446, 469, 471, 595, 602, 621, 638, 644, 648, 654, 674, 677, 677, 702, 703, 704, 707, 710, 713, 724, 726, 748, 749, 968, 968, 969, 977, 1231, 1239, 1274, 1274, 1301, 1315, 1350, 1376]}, "(0, 0, ζ)": {"ζ = 0": [0, 0, 0, 72, 76, 97, 98, 108, 122, 127, 127, 128, 142, 142, 145, 158, 166, 176, 181, 185, 192, 198, 209, 210, 221, 225, 226, 232, 232, 246, 246, 257, 260, 260, 263, 266, 282, 302, 315, 316, 329, 334, 336, 343, 353, 357, 359, 376, 428, 438, 451, 464, 596, 602, 618, 631, 639, 645, 650, 655, 676, 701, 702, 706, 706, 710, 710, 712, 721, 732, 748, 749, 967, 969, 971, 974, 1234, 1268, 1279, 1296, 1318, 1320, 1323, 1370], "ζ = 1/4*": [34, 45, 81, 83, 100, 108, 112, 114, 116, 120, 126, 126, 143, 150, 156, 161, 169, 173, 173, 183, 188, 210, 213, 213, 215, 226, 227, 238, 244, 250, 252, 257, 261, 265, 268, 270, 281, 298, 307, 316, 327, 328, 338, 339, 350, 356, 356, 374, 426, 433, 450, 459, 596, 600, 612, 621, 636, 643, 646, 648, 693, 703, 704, 704, 705, 711, 714, 719, 719, 739, 749, 750, 966, 969, 969, 972, 1246, 1268, 1289, 1300, 1314, 1319, 1325, 1359], "ζ = 1/2": [69, 69, 91, 91, 97, 97, 109, 109, 124, 124, 133, 133, 147, 147, 172, 172, 172, 172, 189, 189, 205, 205, 209, 209, 221, 221, 232, 232, 244, 244, 255, 255, 273, 273, 282, 282, 285, 285, 318, 318, 320, 320, 329, 329, 353, 353, 360, 360, 426, 426, 451, 451, 600, 600, 604, 604, 639, 639, 643, 643, 702, 702, 705, 705, 711, 711, 718, 718, 739, 739, 748, 748, 966, 966, 970, 970, 1262, 1262, 1306, 1306, 1308, 1308, 1340, 1340]}}, "density_of_states": {"bin_width_cm-1": 100, "percent_of_modes": [7, 19, 20, 12, 5, 1, 10, 13, 0, 5, 0, 0, 5, 5]}, "mean_frequency_cm-1": 475, "mean_frequency_by_element_cm-1": {"Ca": 218, "Ga": 255, "B": 899, "O": 489}, "debye_temperature_of_the_mean_frequency_K": 912, "widest_gap_cm-1": 254, "branch_groups": [{"branches": 48, "range_cm-1": [0, 379], "kinetic_energy_percent": {"O": 51, "Ca": 25, "Ga": 21}}, {"branches": 4, "range_cm-1": [425, 486], "kinetic_energy_percent": {"O": 60, "B": 19, "Ga": 19}}, {"branches": 20, "range_cm-1": [595, 752], "kinetic_energy_percent": {"O": 75, "B": 18}}, {"branches": 4, "range_cm-1": [965, 977], "kinetic_energy_percent": {"O": 98}}, {"branches": 8, "range_cm-1": [1231, 1376], "kinetic_energy_percent": {"B": 72, "O": 27}}], "zero_point_energy_meV_per_atom": 88.4, "vibrational_free_energy_meV_per_atom": {"50 K": 88, "100 K": 87, "200 K": 78, "298 K": 63, "600 K": -15, "1000 K": -170}, "vibrational_entropy_J_per_K_mol_atoms": {"50 K": 1.2, "100 K": 4.5, "200 K": 11.6, "298 K": 17.6, "600 K": 31.2, "1000 K": 42.8}, "isochoric_heat_capacity_J_per_K_mol_atoms": {"50 K": 2.7, "100 K": 7.3, "200 K": 13.3, "298 K": 16.7, "600 K": 21.6, "1000 K": 23.6}, "isochoric_specific_heat_at_298_K_J_per_g_K": 0.635, "mean_on_site_force_constant_N_per_m": {"Ca": 130, "Ga": 405, "B": 629, "O": 319}, "rms_displacement_along_one_axis_at_298_K_Å": {"Ca": 0.09, "Ga": 0.083, "B": 0.091, "O": 0.106}, "rms_displacement_along_one_axis_at_0_K_Å": {"Ca": 0.048, "Ga": 0.039, "B": 0.055, "O": 0.061}, "rms_displacement_by_axis_at_298_K_Å": {"Ca": {"a": 0.087, "b": 0.089, "c": 0.094}, "Ga": {"a": 0.087, "b": 0.091, "c": 0.07}, "B": {"a": 0.087, "b": 0.094, "c": 0.091}, "O": {"a": 0.109, "b": 0.114, "c": 0.095}}}, "structure": {"cell": {"a": 8.302, "b": 15.485, "c": 5.846}, "sites": [["Ca", "8d", 0.1421, 0.0909, 0], ["Ga", "8d", 0.0178, 0.2941, 0.2731], ["B", "8d", 0.24, 0.3917, 0.5401], ["O", "8d", 0.0368, 0.2288, 0.0182], ["O", "8d", 0.129, 0.0569, 0.5735], ["O", "8d", 0.1528, 0.3701, 0.7333], ["O", "8d", 0.1971, 0.3641, 0.3229]], "relaxed_in": "r²SCAN", "starting_structure": "a measured one from the Crystallography Open Database"}, "ground_state": {"method": "r²SCAN", "program": "dft", "energy_above_hull_meV_per_atom": 10, "magnetic_order": "none"}, "notes_on_the_results": {"notes": ["The zone's boundary is listed only where a wave doubles the cell. The softest mode there has 41% of its kinetic energy on Ga, 33% on O and 23% on Ca."]}, "run_times": {"this_property": ["r²SCAN single point (28 atoms, 48 k-points): 46 s on 4 vCPUs (AMD EPYC).", "r²SCAN single point, 189 runs: from 10 s (28 atoms, 48 k-points) to 91 s (56 atoms, 24 k-points) on 16 vCPUs, summing to 90 min.", "r²SCAN DFPT permittivity and Born charges with their ground state (28 atoms, 24 k-points, further k-points of its own for the field's response): 76 s on 4 vCPUs (Intel Xeon 6975P-C).", "phonopy, phonon spectrum and thermal properties from given force constants (28 atoms): 18 s on 4 vCPUs (Intel Xeon).", "phonopy, phonon density of states from given force constants (28 atoms): 6 s on 4 vCPUs (Intel Xeon).", "phonopy, phonon dispersion from given force constants (28 atoms): 2 s on 4 vCPUs (Intel Xeon).", "Together these used 24 vCPU-hours."]}}